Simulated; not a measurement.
{"formula": "Lu5In3", "space_group": "P6_3/mcm", "property": "relaxed structure and ground state", "method": {"name": "MS2", "program": "VASP 6.6.1", "in_general": "The crystal is relaxed with density functional theory in VASP, a plane-wave PAW code, using MS2, a meta-GGA functional, with spin. DFT starts from a learned potential's guess (PET-MAD or PET-OMat) where that lies near the starting structure, and from the starting structure too where the guess goes far. A few collinear magnetic orders are tried wherever a moment survives, and the relaxation keeps the starting symmetry unless such an order lowers it. All this is at 0 K, for perfectly ordered crystals, without zero-point energy, spin–orbit coupling, a Hubbard U or long-range dispersion forces. VASP gives the energies, forces and stresses, and our own optimiser moves the atoms and the cell, with the stress corrected for the finite cutoff. In our tests, runs on one structure settled in states up to 0.17 eV per atom apart, and volumes were up to 8% too small."}, "values": {"volume_Å3_per_atom": 25.96, "density_g_per_cm3": 9.75, "formation_energy_eV_per_atom": -0.36, "band_gap_eV": 0.0, "magnetic_order": "none"}, "structure": {"cell": {"a": 8.766, "c": 6.243}, "sites": [["Lu", "4d", "1/3", "2/3", 0], ["Lu", "6g", 0.2333, 0, 0.25], ["In", "6g", 0.5981, 0, 0.25]], "relaxed_in": "MS2", "starting_structure": "a calculated one from the Materials Project", "before_relaxation": {"space_group": "P6_3/mcm", "cell": {"a": 8.863, "c": 6.501}, "sites": [["Lu", "4d", "1/3", "2/3", 0], ["Lu", "6g", 0.2491, 0, 0.25], ["In", "6g", 0.6073, 0, 0.25]]}}, "notes_on_the_results": {"notes": ["Relaxed Lu₅In₃: space group P6_3/mcm, 16 atoms in the primitive cell, 25.96 Å³ per atom, 9.75 g/cm³", "Neighbours: Lu1 has 6 In at 3.09 Å and 8 Lu (2 at 3.12 and 6 at 3.78 Å). Lu2 has 5 In (2 at 3.06, 1 at 3.20 and 2 at 3.45 Å) and 10 Lu (2 at 3.54, 4 at 3.73 and 4 at 3.78 Å). In has 9 Lu at 3.06 to 3.45 Å and 2 In at 3.56 Å.", "Formation energy: −0.360 eV per atom, from hcp Lu (space group P6_3/mmc) and tetragonal In (space group I4/mmm).", "Magnetism: no moments. No lower state came from starting with parallel or opposed spins.", "Band gap (MS2): none, so it is a metal. The density of states at the Fermi level, averaged over about 0.1 eV, is 1.15 per eV per atom."]}, "run_times": {"this_calculation": ["VASP, MS2 single point, 2 runs (16 atoms, light settings): 22 min (80 k-points) and 24 min (12 k-points, spin-polarised) on 4 vCPUs (AMD EPYC).", "VASP, MS2 single point, 8 runs (16 atoms): from 16 min to 34 min (both of those: 80 k-points, spin-polarised, light settings) on 16 vCPUs, summing to 3.3 h.", "The learned potential PET-OMat, finite-difference Hessian to precondition DFT's relaxation (16 atoms): 7 s on 4 vCPUs (AMD EPYC).", "VASP, MS2 relaxation (16 atoms, 80 k-points, 5 steps): 53 min on 16 vCPUs (AMD EPYC).", "VASP, MS2 single point with band energies (16 atoms, 175 k-points, bands at 47 k-points): 40 min on 16 vCPUs (AMD EPYC).", "Together these used 80 vCPU-hours."]}}